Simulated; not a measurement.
{"formula": "Nb2MoSb", "space_group": "Ama2", "property": "Mössbauer parameters", "of": {"nucleus": "121Sb"}, "method": {"name": "r²SCAN", "program": "dft", "known_error": "In our tests its isomer shifts missed 16 measured ones by 0.5 mm/s on average, and its quadrupole couplings missed 83 measured ones of various elements, three of them Sb's, by 10% in the median."}, "notes": ["The parameters are for atoms at rest. Velocities are for the γ ray of 37.13 keV. The coupling is eQVzz, for the ground level's tabulated quadrupole moment Q of −543 mb (Stone, IAEA, INDC(NDS)-0833, 2021).", "The isomer shift is against InSb, from the density at the nucleus by a straight line that is fitted to the measured shifts of 16 sites. In our tests that line put InSb itself at +0.47 mm/s, and not at zero. How well it ranks similar crystals hasn't been tested.", "Spin–orbit coupling is left out, which can move the gradients at and beside Sb. In our tests it moved some heavy elements' by next to nothing, and Bi's in Bi₂Se₃ by over half."], "structure": {"cell": {"a": 5.213, "b": 7.368, "c": 7.358}, "sites": [["Nb", "4a", 0, 0, 0], ["Nb", "4b", 0.25, 0.1238, 0.3758], ["Mo", "4b", 0.25, 0.3748, 0.1248], ["Sb", "4b", 0.25, 0.2483, 0.7497]], "relaxed_in": "r²SCAN", "starting_structure": "a guess, made by putting other elements into another crystal's structure, and relaxing or resizing it with learned potentials"}, "values": {"sites": {"Sb": {"isomer_shift_mm_per_s": 3.51, "quadrupole_coupling_mm_per_s": 1.16, "Vzz_1e21_V_per_m2": -2.64, "asymmetry": 0.35, "Vzz_axis": "at 27° to its shortest bond (to Nb)"}}}, "ground_state": {"method": "r²SCAN", "program": "dft", "energy_above_hull_meV_per_atom": 14, "magnetic_order": "none"}, "notes_on_the_results": {"notes": ["By Löwdin's projections, Sb's valence shell holds 1.33 s and 3.44 p electrons, of which the p orbital along the axis of Vzz holds 1.15 electrons, and the two across it 1.14 each on average. These counts move charge from anions to cations, so they compare only between sites with like neighbours, and to about 0.03 electron. In our tests an imbalance of under 0.2 electron followed the gradient poorly. In a few test crystals an s electron was worth about −19 mm/s of shift, and a p electron +1."]}, "run_times": {"this_property": ["r²SCAN single point with electric field gradients, 2 runs (8 atoms): 15 s (1,296 k-points) and 36 s (2,662 k-points) on 16 vCPUs (AMD EPYC).", "r²SCAN single point (8 atoms, 600 k-points): 32 s on 4 vCPUs (AMD EPYC).", "Together these used 16 vCPU-minutes."]}}